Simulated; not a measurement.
{"formula": "Ag6SnF12", "space_group": "R-3", "property": "a calculation that gave no result", "of": {"calculation": "the phonons' Boltzmann equation", "settings": {"functional": "r2SCAN", "temperature": 300, "grain": 100}}, "method": {"name": "the phonons' Boltzmann equation, for the crystal as relaxed in r²SCAN", "program": "dft"}, "notes": ["The remaining notes are on the crystal's structure and ground state.", "Without a U, r²SCAN can turn an insulating oxide or halide with moments into a metal.", "r²SCAN can give a metal moments that are too large, or that the real one lacks, and can choose the wrong order."], "structure": {"cell": {"a": 10.101, "c": 9.754}, "sites": [["Ag", "18f", 0.0389, 0.2474, 0.6463], ["Sn", "3a", 0, 0, 0], ["F", "18f", 0.0194, 0.2312, 0.3974], ["F", "18f", 0.0547, 0.1826, 0.8866]], "relaxed_in": "r²SCAN", "starting_structure": "a calculated one from the Open Quantum Materials Database"}, "ground_state": {"method": "r²SCAN", "program": "dft", "energy_above_hull_meV_per_atom": 5, "magnetic_order": "ferromagnetic"}, "notes_on_the_results": {"notes": ["The conductivity isn't settled, since in 20 of the 37 pairs of displaced supercells the electrons settled with other magnetic moments than the crystal's at rest. The supercells have other k-points and another smearing than the ground state, which can change a metal's moments too.", "The remaining notes are on the crystal's structure and ground state.", "The ground state's Fermi level lies about 0.3 eV below a gap of about 1.3 eV, with 2 holes between them for every 19 atoms."]}, "run_times": {"this_calculation": ["Drawing of randomly displaced supercells: 2 s on 4 vCPUs (AMD EPYC).", "r²SCAN single point, 78 runs (spin-polarised): from 28 s (57 atoms, 18 k-points) to 3.9 min (95 atoms, 36 k-points) on 16 vCPUs, summing to 2.1 h.", "Together these used 34 vCPU-hours."]}}